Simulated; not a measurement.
{"formula": "Gd7Ti8O26", "space_group": "P1", "property": "Mössbauer parameters", "of": {"nucleus": "155Gd"}, "method": {"name": "r²SCAN", "program": "dft", "known_error": "In our tests its isomer shifts missed 17 measured ones by 0.02 mm/s on average, of a range of 0.7."}, "notes": ["The parameters are for atoms at rest. Velocities are for the γ ray of 86.5 keV. They are calculated without the U, on the structure and in the magnetic order that r²SCAN+U gave. The coupling is eQVzz, for the ground level's tabulated quadrupole moment Q of +1270 mb (Stone, IAEA, INDC(NDS)-0833, 2021). A site's number counts its element's sites in the structure's order.", "The isomer shift is against a source in SmPd₃, from the density at the nucleus by a straight line that is fitted to the measured shifts of 17 sites. Thirteen of those sites are in closely related silicides, and none is in an oxide. In our tests on three metals, Vzz was 0.4 to 1.6 times the measured one.", "Spin–orbit coupling is left out, which can move the gradients at and beside Gd. In our tests it moved some heavy elements' by next to nothing, and Bi's in Bi₂Se₃ by over half.", "The gradients are those of the magnetic state, whose order, uneven filling of the orbitals or slight distortion can give a site a gradient or an asymmetry that the structure's symmetry forbids.", "The remaining notes are on the crystal's structure and ground state.", "In our tests on oxides, the gap in r²SCAN with a U missed measured ones by 0.5 eV on average, and was about as often too wide as too narrow.", "r²SCAN+U can choose the wrong magnetic order, or give one to a crystal that really has none."], "caution": "The crystal's structure or ground state is in some doubt; see the notes after the results.", "structure": {"cell": {"a": 7.191, "b": 7.257, "c": 10.25, "alpha": 89.46, "beta": 88.88, "gamma": 89.79}, "sites": [["Gd", "1a", 0, 0, 0], ["Gd", "1a", -0.01, 0.5085, 0.0003], ["Gd", "1a", 0.2204, 0.7599, 0.2679], ["Gd", "1a", 0.2523, 0.2314, 0.7361], ["Gd", "1a", 0.502, 0.5254, 0.5028], ["Gd", "1a", 0.5337, 0.0123, 0.4724], ["Gd", "1a", 0.762, 0.2563, 0.7324], ["Ti", "1a", 0.0127, 0.0138, 0.4963], ["Ti", "1a", 0.0336, 0.5167, 0.519], ["Ti", "1a", 0.2585, 0.7704, 0.756], ["Ti", "1a", 0.2606, 0.2604, 0.2432], ["Ti", "1a", 0.4993, 0.0238, 0.9956], ["Ti", "1a", 0.5064, 0.4722, 0.982], ["Ti", "1a", 0.7493, 0.7701, 0.7474], ["Ti", "1a", 0.751, 0.229, 0.2215], ["O", "1a", 0.0024, 0.2583, 0.8686], ["O", "1a", 0.0036, 0.7472, 0.8107], ["O", "1a", 0.0081, 0.2537, 0.1614], ["O", "1a", 0.0166, 0.7525, 0.1141], ["O", "1a", 0.0171, 0.7595, 0.4421], ["O", "1a", 0.0169, 0.2606, 0.5824], ["O", "1a", 0.1809, 0.4519, 0.3701], ["O", "1a", 0.2121, 0.0611, 0.3723], ["O", "1a", 0.2097, 0.9608, 0.6237], ["O", "1a", 0.2241, 0.5492, 0.629], ["O", "1a", 0.2888, 0.966, 0.8728], ["O", "1a", 0.3082, 0.0395, 0.1279], ["O", "1a", 0.3173, 0.4584, 0.1225], ["O", "1a", 0.3157, 0.5828, 0.8847], ["O", "1a", 0.4899, 0.7541, 0.3687], ["O", "1a", 0.4988, 0.2551, 0.8935], ["O", "1a", 0.5073, 0.2522, 0.6104], ["O", "1a", 0.5087, 0.7586, 0.6693], ["O", "1a", 0.5129, 0.2699, 0.3184], ["O", "1a", 0.7107, 0.9563, 0.8696], ["O", "1a", 0.7061, 0.0389, 0.118], ["O", "1a", 0.7012, 0.4356, 0.1082], ["O", "1a", 0.7041, 0.5587, 0.868], ["O", "1a", 0.7939, 0.542, 0.601], ["O", "1a", 0.8024, 0.9643, 0.6182], ["O", "1a", 0.8225, 0.1113, 0.3809]], "relaxed_in": "r²SCAN+U (U = 1.4 eV on Ti)", "starting_structure": "a calculated one from the Materials Project"}, "values": {"sites": {"Gd1": {"isomer_shift_mm_per_s": 0.6, "quadrupole_coupling_mm_per_s": -13.6, "Vzz_1e21_V_per_m2": -30.9, "asymmetry": 0.39, "Vzz_axis": "towards a neighbouring O"}, "Gd2": {"isomer_shift_mm_per_s": 0.59, "quadrupole_coupling_mm_per_s": -14.14, "Vzz_1e21_V_per_m2": -32.1, "asymmetry": 0.21, "Vzz_axis": "towards a neighbouring O"}, "Gd3": {"isomer_shift_mm_per_s": 0.56, "quadrupole_coupling_mm_per_s": -15.13, "Vzz_1e21_V_per_m2": -34.4, "asymmetry": 0.23, "Vzz_axis": "towards a neighbouring O"}, "Gd4": {"isomer_shift_mm_per_s": 0.54, "quadrupole_coupling_mm_per_s": -9.66, "Vzz_1e21_V_per_m2": -21.9, "asymmetry": 0.69, "Vzz_axis": "towards a neighbouring O"}, "Gd5": {"isomer_shift_mm_per_s": 0.56, "quadrupole_coupling_mm_per_s": -15.76, "Vzz_1e21_V_per_m2": -35.8, "asymmetry": 0.28, "Vzz_axis": "towards a neighbouring O"}, "Gd6": {"isomer_shift_mm_per_s": 0.59, "quadrupole_coupling_mm_per_s": -13.11, "Vzz_1e21_V_per_m2": -29.8, "asymmetry": 0.1, "Vzz_axis": "towards a neighbouring O"}, "Gd7": {"isomer_shift_mm_per_s": 0.58, "quadrupole_coupling_mm_per_s": -10.93, "Vzz_1e21_V_per_m2": -24.8, "asymmetry": 0.36, "Vzz_axis": "towards a neighbouring O"}}, "mean_isomer_shift_mm_per_s": 0.58}, "ground_state": {"method": "r²SCAN+U", "program": "dft", "energy_above_hull_meV_per_atom": 74, "magnetic_order": "ferrimagnetic", "kind_of_order_is_decided_in_this_method": false}, "notes_on_the_results": {"notes": ["No hyperfine field is given, since in our tests at Eu and Gd its contact part was 3 to 8 times the whole measured field.", "The remaining notes are on the crystal's structure and ground state.", "The magnetic order is undecided, since the lowest states are too close to rank with confidence.", "The electrons with a U may settle in several states, and this is the lowest that a search found in this cell."]}, "run_times": {"this_property": ["r²SCAN single point, 2 runs (41 atoms, spin-polarised): 3.2 min (24 k-points) and 20 min (72 k-points) on 16 vCPUs.", "r²SCAN single point with electric field gradients (41 atoms, 72 k-points, spin-polarised): 6.4 min on 16 vCPUs (AMD EPYC).", "Together these used 7.9 vCPU-hours."]}}